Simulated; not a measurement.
{"formula": "AgBi3O2(PO4)2", "space_group": "P1", "property": "point defect", "of": {"defect": "interstitial Ag"}, "method": {"name": "r²SCAN supercell at one k-point, searched from several starting structures in PBEsol, corrected for its size, and set against HSE06's band edges", "program": "VASP 6.6.1, with our DFT code for the band edges and the permittivity, and pydefect 0.10.1 for the correction"}, "notes": ["Charges from +3 to −1 were calculated, in a supercell of 80 atoms whose images lie 10.8 Å apart. There, at one mean-value k-point, away from Γ, VASP relaxed ten defect structures with PBEsol, and then, with r²SCAN, the best at each charge that the defect held. A relaxation stops, often at its first step in the second functional, once it is predicted to gain under 4 meV more in the first or 8 meV in the second, and that gain is counted. One that runs out of steps may have up to 50 meV left. The size correction (after Kumagai and Oba) uses a static permittivity of 17 to 32 by axis.", "Where Ag has a partly filled d or f shell, its levels are less sure, since r²SCAN misplaces such a shell.", "The remaining notes are on the crystal's structure and ground state.", "r²SCAN puts Cu's and Ag's filled d levels too high, so such a compound's gap is typically 0.8 to 1.5 eV too narrow, and can close.", "With spin–orbit coupling a gap in r²SCAN is usually too narrow, so it needn't be nearer the real one than the gap without."], "caution": "Some of these results are doubtful; see the notes after them.", "structure": {"cell": {"a": 5.673, "b": 6.636, "c": 6.885, "alpha": 105.64, "beta": 109.56, "gamma": 99.34}, "sites": [["Ag", "1a", 0, 0, 0], ["Bi", "1a", 0.18, 0.5857, 0.072], ["Bi", "1a", 0.4304, 0.1922, 0.7336], ["Bi", "1a", 0.7499, 0.4104, 0.327], ["P", "1a", 0.3911, 0.6506, 0.6555], ["P", "1a", 0.8098, 0.9665, 0.4295], ["O", "1a", 0.2112, 0.6411, 0.4251], ["O", "1a", 0.2132, 0.5123, 0.7303], ["O", "1a", 0.3527, 0.3189, 0.064], ["O", "1a", 0.5036, 0.8876, 0.8157], ["O", "1a", 0.5965, 0.0818, 0.4408], ["O", "1a", 0.6054, 0.5406, 0.6436], ["O", "1a", 0.6696, 0.7254, 0.2754], ["O", "1a", 0.8249, 0.3502, 0.0138], ["O", "1a", 0.9751, 0.0839, 0.3334], ["O", "1a", 0.9912, 0.9746, 0.6555]], "relaxed_in": "r²SCAN", "starting_structure": "a guess, made by putting other elements into another crystal's structure, and relaxing or resizing it with learned potentials"}, "values": {"host_band_gap_eV": 3.72, "stable_charges": [1, 0, -1], "transition_levels": [{"charges": "+1/0", "above_valence_band_eV": 2.44, "below_conduction_band_eV": 1.28}, {"charges": "0/-1", "above_valence_band_eV": 2.49, "below_conduction_band_eV": 1.23}], "formation_energy_with_fermi_level_at_valence_band_top_eV": {"+1": 0.17, "0": 2.6, "-1": 5.09}, "formation_energy_with_fermi_level_in_mid_gap_eV": 2.03, "growth_for_these_energies": {"chemical_potentials_from_elements_at_0_K_eV": {"Ag": 0.0}, "in_equilibrium_with": ["elemental Ag", "solid AgBi₆O₄(PO₄)₄ (structure by analogy)", "solid Bi₃O₃(PO₄) (structure by analogy)", "solid BiPO₄ from the Materials Project"]}, "unpaired_electrons": {"+1": 0, "0": 1, "-1": 0}, "capture_of_a_carrier": {"charge_before": 0, "captures": "hole", "zero_phonon_line_eV": 2.44, "relaxation_energy_eV": 0.73, "mean_phonon_energy_meV": null, "huang_rhys_factor": null, "classical_barrier_to_nonradiative_capture_eV": null, "emission_peak_if_radiative_eV": 1.7, "emission_width_at_300_K_eV": 0.54}}, "ground_state": {"method": "r²SCAN", "program": "our DFT code", "energy_above_hull_meV_per_atom": 5, "magnetic_order": "none"}, "notes_on_the_results": {"notes": ["Aligned by the mean electrostatic potential, HSE06's valence-band top lies 0.85 eV below r²SCAN's, and its conduction-band bottom 0.29 eV above r²SCAN's, whose gap is 2.58 eV with the supercell's settings. These values leave out spin–orbit coupling, which narrows the ground state's gap by 0.46 eV. Unless it is said below, a deep level stays put while those edges move, so its depth changes by that edge's shift.", "At a charge of +1, it has 5 O at 2.30 to 2.59 Å, 1 Ag at 2.62 Å, 1 P at 2.70 Å and 1 Bi at 2.78 Å. At a charge of 0, with one unpaired electron and 72% of the atoms' spin on one Bi, two Ag and one O, it has 3 O at 2.25 to 2.30 Å and 1 Ag at 2.57 Å, and one Ag atom has moved 1.3 Å away from it. At a charge of −1, it has 3 O at 2.26 to 2.36 Å and 1 Ag at 2.49 Å, and one Ag atom has moved 1.3 Å away from it.", "By these energies the crystal can't form from O₂ at 1000 K and 1 bar (−1.10 eV for O), so, of the growths that its competing phases allow, the one that needs the least of that gas is taken, whether or not it is the best. These energies put the crystal 5 meV per atom above its competing phases of other formulas, which is within the functional's error, so it is taken as level with them, which narrows the chemical potentials' range or fixes them.", "At a charge of 0 the defect can capture a hole from the valence-band top, which frees 2.44 eV. The atoms then rearrange, by 57.5 amu^½ Å in mass-weighted distance, and give 0.73 eV to phonons, so the emission peaks at 1.70 eV. Of that relaxation, 0.30 eV is the correction for the cell's size, mostly for the ions' polarisation beyond it. The motion and its forces are only those within the cell. An atom moves by 1.5 Å or more, so that distance is too long if a like site lies nearer. By the forces that set off that motion, the phonons' mean energy is 60 meV, and so the Huang–Rhys factor is 12. That makes the band 0.49 eV wide at half its height in the cold, and 0.54 eV at 300 K. The two states' parabolas cross 0.99 eV up, which is the classical barrier to capture without light. Any error in HSE06's gap passes into these energies. One pair of parabolas doesn't describe so long a move, so the phonons' energy, the Huang–Rhys factor and the barrier can't be trusted. The hole is taken from its band's edge, though by this method it first traps itself in this crystal, by 0.95 eV, which would lower the zero-phonon line by as much. In our tests in GaN, this method's emission peaks were 0.15 to 0.9 eV too low.", "The charge 0 is stable by only 0.02 eV, which is within this method's error, so it may not be stable at all. Each charge's spin was chosen at a k-point that splits degenerate levels, and in PBEsol unless another came close there, so a higher one may be the true one. Only its likeliest places were calculated, so a lower one may have been missed. Only the nearest neighbours are listed, so longer bonds may be left out. In such a compound of Bi, HSE06's gap may be too wide as well as too narrow, and the levels' depths err with it. The edges' error also passes into the formation energies of charged states, and of those with a shallow or localised carrier."], "on_the_method": {"known_error": "This sort of defect wasn't checked systematically, but donors' levels deeper than 0.1 eV were 0.4 eV from measured ones on average, and anion vacancies' 0.6 eV; formation energies were 0.5 eV off for Schottky and Frenkel pairs, nearly all in halides, and a like calculation of neutral oxygen vacancies was 0.8 eV off."}}, "run_times": {"this_property": ["Our DFT code, r²SCAN single point (16 atoms, 48 k-points): 19 s on 4 vCPUs (AMD EPYC).", "Our DFT code, HSE06 single point with band energies (16 atoms, 48 k-points, bands at 3 k-points): 3.0 min on 16 vCPUs (AMD EPYC).", "Our DFT code, r²SCAN single point with band energies (16 atoms, 100 k-points, bands at 4 k-points): 12 s on 16 vCPUs (AMD EPYC).", "Our DFT code, r²SCAN DFPT Γ-point phonons, permittivity and Born charges with their ground state (16 atoms, 80 k-points, further k-points of its own for the field's response): 92 s on 16 vCPUs (AMD EPYC).", "pydefect, finite-size charge corrections, 12 runs: 2 to 3 s each on 4 vCPUs, summing to 32 s.", "Its runs, timed or not, include those on the perfect crystal, and any on an element, but not those behind its hull of competing phases."]}}